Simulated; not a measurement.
{"formula": "Li6CuCl8", "space_group": "I4/mmm", "property": "magnetic ordering temperature, exchange couplings and magnons", "method": {"name": "r²SCAN+U (U = 3 eV on Cu) fit to collinear orders' energies, with a classical Monte Carlo", "program": "The DFT code and UppASD 6.0.2", "known_error": "Our tests had too few crystals with such spins to give its error."}, "notes": ["The couplings are from the energies of collinear orders, with the relaxed crystal held. 11 runs were made, in cells of up to 60 atoms. The k-meshes have 12 to 32 points.", "The magnons are from linear spin-wave theory without anisotropy.", "Without a U, this fit gave KCuF₃ five times its measured temperature, so with spins on Cu its temperatures may be far too high.", "The Curie–Weiss temperature is much rougher than an ordering temperature, and can have the wrong sign where couplings compete.", "A coupling's neighbours are the number of such pairs that an atom of its first site has, on average.", "With the same couplings, quantum spins S would have mean-field and Curie–Weiss temperatures (S + 1)/S times as large as these classical ones.", "With a U the couplings and magnons may still be too strong. Classical spins order too low, which can hide that in the temperature.", "The remaining notes are on the crystal's structure and ground state.", "In our tests on five chlorides and bromides, the gap in r²SCAN with a U was up to 1.5 eV too narrow.", "r²SCAN+U can choose the wrong magnetic order, or give one to a crystal that really has none.", "With a U, an order of the d orbitals can distort a crystal far more than it really does."], "caution": "Some of these results are doubtful; see the notes after them.", "values": {"neel_temperature_K": 5.1, "mean_field_temperature_K": 11, "curie_weiss_temperature_K": -7.9, "model_keeps_the_order": true, "magnon_bandwidth_meV": 6.6, "fastest_magnon_speed_km_per_s": 4.4, "slowest_magnon_speed_km_per_s": 0.16, "mean_spins_with_what_they_induce_μB": {"Cu": 1.0}, "chief_couplings": [{"pair": "Cu–Cu", "distance_Å": 7.13, "neighbours": 4, "spins": "opposed", "J_meV": -0.72}, {"pair": "Cu–Cu", "distance_Å": 7.27, "neighbours": 8, "spins": "half opposed", "J_meV": 0.11}]}, "structure": {"cell": {"a": 7.135, "c": 10.483}, "sites": [["Li", "4c", 0, 0.5, 0], ["Li", "8f", 0.25, 0.25, 0.25], ["Cu", "2a", 0, 0, 0], ["Cl", "4d", 0, 0.5, 0.25], ["Cl", "4e", 0, 0, 0.2574], ["Cl", "8h", 0.2315, 0.2315, 0]], "relaxed_in": "r²SCAN+U (U = 3 eV on Cu)", "starting_structure": "a calculated one from the Alexandria database"}, "ground_state": {"method": "r²SCAN+U", "program": "dft", "energy_above_hull_meV_per_atom": 10, "magnetic_order": "antiferromagnetic"}, "notes_on_the_results": {"notes": ["They are fitted to E = −Σ J e·e over pairs of unit vectors, so a positive J favours parallel spins. There are 3 couplings, out to 7.3 Å, which take in those of longer bonds. The fit misses the energies by 0.00 meV per spin, where those energies span 3.3 meV per spin.", "All of one atom's couplings add up to: Cu +2.90 meV. In such a sum each counts as positive where it favours this order. In the model, parallel spins lie 2.5 meV per spin above this order, with the structure held.", "In the model this order is stable against every small turn, so no spiral, canting or other order lies lower.", "In one direction its order has next to no stiffness, since its layers or chains are hardly coupled or since couplings cancel, and a lone layer or chain of such spins never quite orders. So the Monte Carlo's figure is only an estimate: the temperature at which the order spreads across the finite sample that was simulated, or across one of its layers. Whether and where the real crystal orders would depend on its anisotropy and on quantum fluctuations, which are left out.", "The remaining notes are on the crystal's structure and ground state.", "The crystal's relaxation began in space group Fm-3m with 15 atoms in the primitive cell, and didn't keep that symmetry."]}, "run_times": {"this_property": ["r²SCAN+U single point, 11 runs (spin-polarised): from 7 s (30 atoms, 32 k-points) to 67 s (60 atoms, 12 k-points) on 16 vCPUs, summing to 4.6 min.", "UppASD, classical Heisenberg Monte Carlo temperature scan with the model's ground state and spin waves (2 spins and 12 couplings per cell, supercells of some thousands of spins): 22 s on 16 vCPUs (Intel Xeon).", "Together these used 80 vCPU-minutes."]}}